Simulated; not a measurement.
{"formula": "CdAlAsSe", "space_group": "R3m", "property": "second-order optical susceptibility", "method": {"name": "r²SCAN perturbation theory to third order, for the electrons at low frequency with the ions held, on the structure from r²SCAN+rVV10", "program": "The DFT code, with our own scripts for the figures over directions", "known_error": "In our tests on 17 crystals with gaps over 1.5 eV in r²SCAN, a main entry was typically 15% from the one measured with infrared light and at worst 3 times it, in NaNO₂, and small entries were far rougher."}, "notes": ["The response has local fields but no excitons, and keeps r²SCAN's own gap, which is about 1.7 eV on its k-mesh, though a mesh can miss the band edges.", "d is half of χ⁽²⁾, in Voigt's notation with x along a and z along c. Symmetry, and Kleinman's at low frequency, gives the entries that aren't listed, and all change sign in the inverted crystal.", "A powder's d is Kurtz and Perry's root mean square over orientations, which ignores phase matching. The largest d is a size, without its sign.", "The remaining notes are on the crystal's structure and ground state.", "The gap in r²SCAN+rVV10 is typically 20 to 30% too narrow, by our tests."], "values": {"powder_d_pm_per_V": 26.7, "largest_d_with_pump_and_harmonic_polarised_alike_pm_per_V": 41.0, "light_polarised_for_that_d": "along c", "d_pm_per_V": {"d33": 41.0, "d22": -23.4, "d31": -18.7}, "refractive_indices_for_light_polarised": {"across c": 2.699, "along c": 2.774}, "miller_ratio_pm_per_V": 0.101}, "structure": {"cell": {"a": 4.104, "c": 20.663}, "sites": [["Cd", "3a", 0, 0, 0], ["Al", "3a", 0, 0, 0.4935], ["As", "3a", 0, 0, 0.1254], ["Se", "3a", 0, 0, 0.6105]], "relaxed_in": "r²SCAN+rVV10", "starting_structure": "a calculated one, made by putting other elements into a structure from the Materials Project or the Crystallography Open Database and relaxing it with the learned potential PET-OMat"}, "ground_state": {"method": "r²SCAN+rVV10", "program": "dft", "energy_above_hull_meV_per_atom": 11, "magnetic_order": "none"}, "notes_on_the_results": {"notes": ["Miller's ratio is the powder's d over the cube of the mean linear susceptibility. The run bounds its own numerical error at 0.01 pm/V in an entry of d."]}, "run_times": {"this_property": ["r²SCAN DFPT Raman tensors and χ⁽²⁾ with their ground state (4 atoms, 6×6×6 k-mesh, 12×12×12 k-mesh for the density and further k-points of its own for the field's response): 2.4 min on 16 vCPUs (AMD EPYC)."]}}